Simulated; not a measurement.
{"formula": "Cu2In2Se3S", "space_group": "C2", "property": "band gap", "method": {"name": "HSE06, without phonons or spin–orbit coupling, but for the values that name the coupling", "program": "dft", "known_error": "In our tests on 80 compounds of Cu or Ag, HSE06 missed the measured gap by 0.35 eV on average, and was usually too narrow."}, "notes": ["The change that spin–orbit coupling makes to the gap is from HSE06 made self-consistent with it."], "values": {"band_gap_eV": 0.88, "gap_type": "direct", "valence_top_at": "Γ", "conduction_bottom_at": "Γ", "least_direct_gap_eV": 0.88, "band_gap_with_spin_orbit_eV": 0.82, "least_direct_gap_with_spin_orbit_eV": 0.82}, "measured": ["Measured on CuInSe1.5S0.5 (alloy, I-42d): band gap 1.1 eV (film, 295 K, optical transmission).", "Measured on CuInS0.5Se1.5 (alloy, I-42d): band gap 1.0 eV (film, spray pyrolysis)."], "structure": {"cell": {"a": 12.877, "b": 5.727, "c": 5.735, "beta": 116.41}, "sites": [["Cu", "4c", 0.1179, 0, 0.8516], ["In", "4c", 0.1237, 0.4809, 0.3778], ["Se", "2a", 0, 0.7673, 0], ["Se", "4c", 0.2502, 0.2363, 0.2174], ["S", "2b", 0, 0.215, 0.5]], "relaxed_in": "r²SCAN", "starting_structure": "a calculated one, made by putting other elements into a structure from the Materials Project or the Crystallography Open Database and relaxing it with the learned potential PET-OMat"}, "ground_state": {"method": "r²SCAN", "program": "dft", "energy_above_hull_meV_per_atom": 2, "band_gap_eV": 0.15, "magnetic_order": "none"}, "run_times": {"this_property": ["HSE06 single point, 4 runs (8 atoms): from 49 s (75 k-points) to 2.2 min (48 k-points) on 16 vCPUs, summing to 5.5 min.", "HSE06 single point with band energies, 2 runs (8 atoms, bands at 5 k-points): 91 s (48 k-points) and 2.1 min (75 k-points) on 16 vCPUs (Intel Xeon).", "r²SCAN+SOC single point with band energies (8 atoms, 60 k-points, with a search for the band edges): 3.1 min on 16 vCPUs (AMD EPYC).", "HSE06+SOC single point (8 atoms, 48 k-points): 7.7 min on 16 vCPUs (Intel Xeon).", "HSE06+SOC single point with band energies (8 atoms, 48 k-points, bands at 5 k-points): 10 min on 16 vCPUs (Intel Xeon).", "Together these used 8.0 vCPU-hours."]}}